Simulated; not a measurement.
{"formula": "Y2Co3NiAs4", "space_group": "P-4m2", "property": "orbital make-up of the electronic states", "method": {"name": "r²SCAN, with Löwdin's projections of the states", "program": "our DFT code", "known_error": "In our tests on 61 crystals, our DFT code and VASP agreed within 0.05 eV on a centre and 1 point on a share nine times in ten, but another choice of orbitals often changes a share by 10 to 60% of itself, and typically moves a centre by 0.1 eV, or by 0.3 for an early metal's d and 0.7 for a metal's p."}, "notes": ["Our DFT code projects the states on free atoms' orbitals, made orthogonal by Löwdin's method, and our own script averages over energy, so counts and shares are approximate.", "A shell's centre is the mean energy of the middle 80% of its filled states, over all its element's atoms, and its marks are the means around their 10% and 90% points. Its count includes its share of the bonds, so a formally empty shell has one too.", "Energies are from the Fermi level, and states are counted down to −12 eV, or −17 for Y 4d, As 4s and As 4p. A shell may have gaps between its marks, so its centre is a mean and needn't be a level. Weight in a distant band can pull a mark far out, and the centre too.", "Densities of states are of both spins, and are converged to about 5%, except beside narrow peaks and in dips. Those at the Fermi level are averaged over about 0.1 eV, so beside a steep edge they take in its tail.", "The rest of the states lies in shells that aren't named, such as most elements' outer s, or in no orbital, as between the atoms. Most metals' empty p shells aren't projected on, so their neighbours' counts and shares take in part of that weight.", "The d shell of Y is wide enough to take in part of the neighbours' states, so its weight in the filled states and at the Fermi level can be too high.", "The remaining notes are on the crystal's structure and ground state.", "r²SCAN puts the magnetic metals Cr, Fe and Co too low in energy beside many of their compounds, so one that has been made can seem unstable, most of all where that element is among its competing phases.", "r²SCAN can give a metal moments that are too large, or that the real one lacks, and can choose the wrong order."], "caution": "The crystal's structure or ground state is in some doubt; see the notes after the results.", "structure": {"cell": {"a": 4.084, "c": 9.35}, "sites": [["Y", "2g", 0, 0.5, 0.2527], ["Co", "1a", 0, 0, 0], ["Co", "2g", 0, 0.5, 0.6134], ["Ni", "1b", 0.5, 0.5, 0], ["As", "1c", 0.5, 0.5, 0.5], ["As", "1d", 0, 0, 0.5], ["As", "2g", 0, 0.5, 0.8612]], "relaxed_in": "r²SCAN", "starting_structure": "a calculated one from the Alexandria database"}, "values": {"filled_shells": {"Y 4d": {"electrons_per_atom": 2.2, "centre_eV": null, "lower_mark_eV": null, "upper_mark_eV": -0.5}, "Co 3d": {"electrons_per_atom": 8.0, "centre_eV": -1.99, "lower_mark_eV": -4.3, "upper_mark_eV": -0.8}, "Ni 3d": {"electrons_per_atom": 8.9, "centre_eV": -2.07, "lower_mark_eV": -3.9, "upper_mark_eV": -1.0}, "As 4s": {"electrons_per_atom": 1.6, "centre_eV": -12.16, "lower_mark_eV": -13.7, "upper_mark_eV": -7.8}, "As 4p": {"electrons_per_atom": 3.7, "centre_eV": -4.54, "lower_mark_eV": -6.7, "upper_mark_eV": -1.6}}, "states_at_the_fermi_level_per_eV_per_atom": 0.38, "mean_states_per_eV_per_atom_in_ranges_from_the_fermi_level": {"−1.5 to 0 eV": 0.91, "−0.3 to 0 eV": 0.42, "0 to 0.3 eV": 0.36, "0 to 1.5 eV": 0.39}, "shares_at_the_fermi_level_percent": {"Co 3d": 42, "As 4p": 20, "Y 4d": 20, "Ni 3d": 8, "As 4s": 3, "the rest": 7}, "states_at_the_fermi_level_per_eV_per_atom_of_its_element": {"Y 4d": 0.37, "Co 3d": 0.52, "Ni 3d": 0.3, "As 4s": 0.029, "As 4p": 0.19}}, "ground_state": {"method": "r²SCAN", "program": "our DFT code", "energy_above_hull_meV_per_atom": 88, "magnetic_order": "antiferromagnetic", "kind_of_order_is_decided_in_this_method": false}, "notes_on_the_results": {"notes": ["Part of Y 4d lies far down, among the s bands, which pull its lower mark down to −9.8 eV, and can pull its centre too, which comes out at −3.12 eV, so neither is given as a value.", "Within 1.5 eV of the Fermi level the density of states, per eV and atom and averaged over about 0.1 eV, is highest (1.43) at −1.30 eV. It stays above half of that from −2.53 to −0.58 eV, which reaches beyond those 1.5 eV. Within 1.5 eV of the Fermi level it is lowest (0.33) at +0.95 eV.", "The remaining notes are on the crystal's structure and ground state.", "The magnetic order is undecided, since the lowest states are too close to rank with confidence."]}, "run_times": {"this_property": ["Our DFT code, r²SCAN single point with density of states (20 atoms, 243 k-points, 1,024-point k-mesh for the density of states, spin-polarised): 2.2 min on 16 vCPUs (AMD EPYC)."]}}